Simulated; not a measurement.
{"formula": "Sn4AsSe6", "space_group": "Cc", "property": "relaxed structure and formation energy", "method": {"name": "r²SCAN+rVV10", "program": "dft"}, "notes": ["The values with spin–orbit coupling rest on a further run, with no atom moved. All the others leave it out.", "The hull is built from a list of measured and predicted phases of these elements, in the same method. Most of those were relaxed by a learned potential and then loosely by DFT, which in a few left the potential's cell as it was.", "The states at the Fermi level are averaged over about 0.1 eV.", "A label such as Sn1 counts that element's sites, in the structure's order.", "The formation energy is relative to grey Sn, grey As and trigonal Se.", "Our list of phases has no other structure of this formula, so none was compared."], "values": {"formation_energy_eV_per_atom": -0.265, "energy_above_hull_meV_per_atom": 151, "cohesive_energy_eV_per_atom": 3.28, "band_gap_eV": 0.0, "states_at_fermi_level_per_eV_per_atom": 0.4, "unenhanced_sommerfeld_coefficient_mJ_per_K2_per_mol_of_atoms": 0.94, "density_g_per_cm3": 5.47, "volume_Å3_per_atom": 28.27, "magnetic_order": "none", "formation_energy_with_spin_orbit_eV_per_atom": -0.259, "band_gap_with_spin_orbit_eV": 0.0, "states_at_fermi_level_with_spin_orbit_per_eV_per_atom": 0.39, "dimensions_of_bonding": 3, "is_polar": true, "nearest_neighbours_Å": {"As–Se": 2.38, "Sn–Se": 2.66}, "neighbours": {"Sn1": "5 Se (4 at 2.66 to 2.96 and 1 at 3.49 Å) [1 more Se at 3.72 Å]", "Sn2": "5 Se at 2.86 to 3.41 Å and 1 As at 3.10 Å [1 more Se at 3.88 Å]", "Sn3": "6 Se at 2.70 to 3.27 Å", "Sn4": "4 Se (3 at 2.72 to 2.81 and 1 at 3.44 Å) [distorted SnSe₃ trigonal pyramid; 1 more Se at 3.57 Å]", "As": "3 Se (1 at 2.38 and 2 at 2.40 Å) and 1 Sn at 3.10 Å", "Se1": "3 Sn (1 at 2.72, 1 at 2.74 and 1 at 2.89 Å)", "Se2": "4 Sn at 2.81 to 2.96 Å", "Se3": "3 Sn (1 at 2.66, 1 at 2.70 and 1 at 3.12 Å, the nearest two 90° apart)", "Se4": "1 As at 2.38 Å and 3 Sn (1 at 2.72, 1 at 2.96 and 1 at 3.27 Å)", "Se5": "1 As at 2.40 Å and 3 Sn (1 at 2.89, 1 at 2.94 and 1 at 3.44 Å)", "Se6": "1 As at 2.40 Å and 4 Sn (1 at 2.80 and 3 at 3.21 to 3.49 Å)"}, "shortest_distances_of_other_pairs_Å": {"Sn–Sn": 3.55}, "lowest_mixture_of_other_formulas": [{"formula": "SnSe2", "space_group": "P-3m1", "share_of_atoms": 0.545, "formation_energy_eV_per_atom": -0.443, "structure_is_from": "the Materials Project"}, {"formula": "SnSe", "space_group": "Pnma", "share_of_atoms": 0.364, "formation_energy_eV_per_atom": -0.478, "structure_is_from": "the Materials Project"}, {"formula": "As", "share_of_atoms": 0.091}], "energy_above_that_mixture_meV_per_atom": 151}, "structure": {"cell": {"a": 16.927, "b": 6.718, "c": 13.67, "beta": 126.85}, "sites": [["Sn", "4a", 0, 0.1215, 0], ["Sn", "4a", 0.0481, 0.3327, 0.3282], ["Sn", "4a", 0.1957, 0.1735, 0.7788], ["Sn", "4a", 0.36, 0.2524, 0.1852], ["As", "4a", 0.2679, 0.2336, 0.5324], ["Se", "4a", 0.0511, 0.2699, 0.5395], ["Se", "4a", 0.0673, 0.2433, 0.8527], ["Se", "4a", 0.1607, 0.2166, 0.2215], ["Se", "4a", 0.337, 0.4813, 1.0058], ["Se", "4a", 0.3475, 0.2573, 0.7484], ["Se", "4a", 0.378, -0.0017, 0.037]], "relaxed_in": "r²SCAN+rVV10", "before_relaxation": {"source": "a calculated one from the Alexandria database", "space_group": "Cc", "cell": {"a": 17.011, "b": 6.928, "c": 13.817, "beta": 125.72}, "sites": [["Sn", "4a", 0, 0.1162, 0], ["Sn", "4a", 0.0462, 0.338, 0.3293], ["Sn", "4a", 0.1933, 0.1744, 0.7755], ["Sn", "4a", 0.356, 0.2496, 0.177], ["As", "4a", 0.267, 0.2349, 0.5291], ["Se", "4a", 0.0477, 0.2687, 0.535], ["Se", "4a", 0.0598, 0.2472, 0.8455], ["Se", "4a", 0.1579, 0.2072, 0.2204], ["Se", "4a", 0.3339, 0.4817, 0.9995], ["Se", "4a", 0.3481, 0.2527, 0.7442], ["Se", "4a", 0.3725, 0.0018, 0.0274]]}}, "notes_on_the_results": {"notes": ["DFT reaches this structure both by itself and after a learned potential has taken the relaxation's first steps. No distortion of lower symmetry was looked for, except any that an order of spins or orbitals brings, so the crystal may be unstable against one.", "Through their 5 Se, Sn1 and Sn2 each share edges with 2 Sn and 1 As, and corners with 8 Sn (Sn–Se–Sn 76 to 170°). Through its 6 Se, Sn3 shares edges with 2 Sn, and corners with 10 Sn (Sn–Se–Sn 100 to 170°) and 3 As. Through its 4 Se, Sn4 shares edges with 2 Sn and 1 As, and corners with 6 Sn (Sn–Se–Sn 76 to 151°) and 1 As. Through its 3 Se, As shares edges with 3 Sn, and corners with 4 Sn.", "No moments survive from a start with parallel spins. The first, coarse run had moments, which died in the relaxation.", "Its Fermi level lies about 0.3 eV below a gap of about 0.6 eV, with 2 holes between them for every 22 atoms."], "on_the_method": {"known_error": "On compounds with a large volume per atom in our tests, it missed measured formation enthalpies by 0.06 eV per atom and volumes by 1.7% on average. Its competing phases and elements may have used any of our builds. Put on one zero, their energies agreed within 0.13 meV per atom in nine of ten, but about one magnetic run in fifty ended in another state."}}, "run_times": {"relaxation_and_ground_state": ["The learned potential PET-MAD, first guess at the structure, which DFT may not use (22 atoms): 16 s on 4 vCPUs (AMD EPYC).", "r²SCAN+rVV10 single point, 5 runs (22 atoms): from 26 s (24 k-points, spin-polarised) to 72 s (180 k-points) on 16 vCPUs (Intel Xeon), summing to 3.8 min.", "r²SCAN+rVV10 relaxation, 3 runs (22 atoms): from 42 s (24 k-points, 8 steps) to 14 min (72 k-points, spin-polarised, 22 steps) on 16 vCPUs, summing to 29 min.", "r²SCAN+rVV10 single point with band energies (22 atoms, 72 k-points, bands at 109 k-points): 2.4 min on 16 vCPUs (Intel Xeon).", "r²SCAN+rVV10 single point with density of states (22 atoms, 45 k-points, 360-point k-mesh for the density of states): 80 s on 16 vCPUs (Intel Xeon).", "r²SCAN+rVV10+SOC single point with density of states (22 atoms, 45 k-points, 360-point k-mesh for the density of states): 5.7 min on 16 vCPUs (Intel Xeon).", "Together these used 11 vCPU-hours."]}}